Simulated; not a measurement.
{"formula": "La3Fe2Sn4", "space_group": "C2/m", "property": "electric field gradients and quadrupole couplings", "method": {"name": "r²SCAN", "program": "dft", "known_error": "In our tests on 74 crystals, none a known magnet or with a U, 83 quadrupole couplings lay typically 10% from the measured ones, but small ones can be far off, and in four salts with nearly degenerate d orbitals Fe's Mössbauer splittings were mostly 1.6 to 3 times too large."}, "notes": ["The gradients are for atoms at rest. Vzz is the tensor's principal value of largest size. A coupling is the size of eQVzz/h, for the isotope's tabulated quadrupole moment Q (Stone, IAEA, INDC(NDS)-0833, 2021). A site's number counts its element's sites in the structure's order.", "Spin–orbit coupling is left out, which can move the gradients at and beside Sn. In our tests it moved some heavy elements' by next to nothing, and Bi's in Bi₂Se₃ by over half.", "The gradients are those of the magnetic state, whose order, uneven filling of the orbitals or slight distortion can give a site a gradient or an asymmetry that the structure's symmetry forbids. Where it makes a site's atoms differ, the largest is given. An NQR line leaves out the hyperfine field of that order, which would split it.", "The remaining notes are on the crystal's structure and ground state.", "r²SCAN puts the magnetic metals Cr, Fe and Co too low in energy beside many of their compounds, so one that has been made can seem unstable, most of all where that element is among its competing phases.", "r²SCAN can give a metal moments that are too large, or that the real one lacks, and can choose the wrong order."], "caution": "Some of these results are doubtful; see the notes after them.", "structure": {"cell": {"a": 11.977, "b": 4.619, "c": 8.997, "beta": 106.58}, "sites": [["La", "2a", 0, 0, 0], ["La", "4i", 0.374, 0, 0.3117], ["Fe", "4i", 0.3027, 0, 0.6296], ["Sn", "4i", 0.0963, 0, 0.3934], ["Sn", "4i", 0.292, 0, 0.92]], "relaxed_in": "r²SCAN", "starting_structure": "a guess, made by putting other elements into a structure that a learned potential had relaxed, and scaling its cell"}, "values": {"sites": {"La1": {"Vzz_1e21_V_per_m2": 1.01, "asymmetry": 0.73, "Vzz_axis": "at 77° to its shortest bond (to Sn)", "isotope": "139La", "quadrupole_coupling_size_MHz": 5.04, "highest_NQR_line_MHz": 1.02}, "La2": {"Vzz_1e21_V_per_m2": 3.84, "asymmetry": 0.18, "Vzz_axis": "at 53° to its shortest bond (to Fe)", "isotope": "139La", "quadrupole_coupling_size_MHz": 19.1, "highest_NQR_line_MHz": 4.09}, "Fe": {"Vzz_1e21_V_per_m2": 3.29, "asymmetry": 0.88}, "Sn1": {"Vzz_1e21_V_per_m2": 14.3, "asymmetry": 0.26}, "Sn2": {"Vzz_1e21_V_per_m2": -19.9, "asymmetry": 0.05}}}, "ground_state": {"method": "r²SCAN", "program": "dft", "energy_above_hull_meV_per_atom": 128, "magnetic_order": "antiferromagnetic"}, "notes_on_the_results": {"notes": ["At Fe, Sn1 and Sn2, a coarser mesh of k-points may change the gradient by up to a quarter, or by 0.04 × 10²¹ V/m² where it is small.", "Where the asymmetry is near 1, Vzz's sign and axis say little.", "The remaining notes are on the crystal's structure and ground state.", "Started from a learned potential's guess instead, DFT relaxes the crystal into another form, with space group P-1 and 26.49 Å³ per atom, which is 11 meV per atom lower, and which the energy above the hull doesn't count.", "In its magnetic order, a distortion strains the crystal by up to 0.3%, which is averaged out in the structure that is given."]}, "run_times": {"this_property": ["r²SCAN single point with electric field gradients, 2 runs (18 atoms, spin-polarised): 2.5 min (240 k-points) and 4.9 min (490 k-points) on 16 vCPUs (AMD EPYC)."]}}